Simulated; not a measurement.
{"formula": "K2TlPdF6", "space_group": "C2/m", "property": "magnetic ground state among collinear orders", "method": {"name": "r²SCAN", "program": "dft", "known_error": "On insulators without a U in our tests, it told rightly whether a magnet has a net moment or is an antiferromagnet in 124 of 135, missed measured ordered moments by 0.4 μB on average, and gave an order to 9 of 22 that really have none. Its competing phases and elements may have used any of our builds. Put on one zero, their energies agreed within 0.13 meV per atom in nine of ten, but about one magnetic run in fifty ended in another state."}, "notes": ["The moments are spins alone, and a site's is that within a sphere whose radius is about 0.4 of its atom's shortest bond.", "A label such as F1 counts that element's sites, in the structure's order.", "The values with spin–orbit coupling rest on a further run, with no atom moved and the spins started along c. All the others leave it out."], "caution": "Some of these results are doubtful; see the notes after them.", "structure": {"cell": {"a": 10.561, "b": 5.944, "c": 6.522, "beta": 120.3}, "sites": [["K", "4i", 0.2364, 0, 0.7317], ["Tl", "2a", 0, 0, 0], ["Pd", "2d", 0, 0.5, 0.5], ["F", "4i", 0.2852, 0, 0.1727], ["F", "8j", 0.0683, 0.2674, 0.3628]], "relaxed_in": "r²SCAN", "starting_structure": "a calculated one from the Alexandria database"}, "values": {"magnetic_order": "antiferromagnetic", "kind_of_order_is_decided_in_this_method": true, "net_moment_μB_per_formula_unit": 0.0, "site_moments_μB": {"Pd": [0.6, -0.6], "F1": [0.12, -0.12]}, "with_spin_orbit": {"sizes_of_spin_moments_μB": {"Pd": 0.6}}, "without_it_on_the_same_k_points": {"sizes_of_spin_moments_μB": {"Pd": 0.6}}, "list_of_orders": [{"order": "the ground state's order (spins opposed in none of the Pd–Pd pairs at 5.94 Å, none at 6.06 Å and all at 6.52 Å)", "energy_meV_per_magnetic_atom": -4.1}, {"order": "spins opposed in none of the Pd–Pd pairs at 5.94 Å, all at 6.06 Å and all at 6.52 Å", "energy_meV_per_magnetic_atom": -3.3}, {"order": "spins opposed in all of the Pd–Pd pairs at 5.94 Å, half at 6.06 Å and none at 6.52 Å", "energy_meV_per_magnetic_atom": -3.2}, {"order": "spins opposed in all of the Pd–Pd pairs at 5.94 Å, half at 6.06 Å and all at 6.52 Å", "energy_meV_per_magnetic_atom": -0.4}, {"order": "parallel spins", "energy_meV_per_magnetic_atom": 0}]}, "ground_state": {"method": "r²SCAN", "program": "dft", "energy_above_hull_meV_per_atom": 73}, "notes_on_the_results": {"notes": ["By their coarse meshes of k-points, the list's energies can be several meV off.", "Spins are parallel out to 6.06 Å, and opposed in all of the Pd–Pd pairs at 6.52 Å and in all at 6.67 Å. The spins form alternating (001) layers, 5.6 Å apart.", "This is the lowest state found from seven collinear starts. The list's distances and energies, per Pd, are from rougher runs with fewer k-points, on the structure relaxed from parallel spins. With the full k-points, and relaxed only where that promised a gain, this state lies 4.0 meV per Pd below parallel spins. Relaxing this order promised next to no gain, so its structure is the one to which the parallel start relaxed. The list leaves out further states, from +0.6 up.", "Without a U, the gap in r²SCAN of a compound with moments on an open d shell can be several times too narrow."]}}